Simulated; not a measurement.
{"formula": "Sr2PaN3", "space_group": "Fddd", "property": "relaxed structure and formation energy", "method": {"name": "r²SCAN", "program": "dft", "known_error": "On compounds of Pa to Cm in our tests, with or without rVV10, it missed over 50 measured formation enthalpies by 0.07 to 0.08 eV per atom and 147 volumes by 2.2% on average. Its competing phases and elements may have used any of our builds. Put on one zero, their energies agreed within 0.13 meV per atom in nine of ten, but about one magnetic run in fifty ended in another state."}, "notes": ["A learned potential took the relaxation's first steps, and DFT finished it. No distortion of lower symmetry was looked for, except any that an order of spins or orbitals brings, so the crystal may be unstable against one.", "The values with spin–orbit coupling rest on a further run, with no atom moved. All the others leave it out. With Pa to Cm we haven't tested the coupling's effect on the formation energy against measurement, and it can differ much between functionals and between programs.", "The hull is built from a list of measured and predicted phases of these elements, in the same method. Most of those were relaxed by a learned potential and then loosely by DFT, which in a few left the potential's cell as it was.", "In our tests the cohesive energies of Th to Cm missed by up to 1 eV per atom.", "A label such as Sr1 counts that element's sites, in the structure's order.", "The formation energy is relative to fcc Sr (ferromagnetic in r²SCAN, unlike the real metal; the moments lower that metal by about 8 meV per Sr atom), tetragonal Pa and N₂ molecules.", "Our list of phases has no other structure of this formula, so none was compared.", "Few compounds of Pa have been made, so a missing competing phase is likelier than usual.", "Protactinium has no stable isotope, so this crystal is radioactive.", "The gap in r²SCAN is typically 20 to 30% too narrow, by our tests.", "With spin–orbit coupling a gap in r²SCAN is usually too narrow, so it needn't be nearer the real one than the gap without."], "values": {"formation_energy_eV_per_atom": -1.497, "energy_above_hull_meV_per_atom": 0, "cohesive_energy_eV_per_atom": 5.55, "band_gap_eV": 1.68, "gap_is_direct": false, "least_direct_gap_eV": 1.72, "density_g_per_cm3": 7.17, "volume_Å3_per_atom": 17.31, "magnetic_order": "none", "formation_energy_with_spin_orbit_eV_per_atom": -1.513, "band_gap_with_spin_orbit_eV": 1.49, "least_direct_gap_with_spin_orbit_eV": 1.53, "dimensions_of_bonding": 3, "is_polar": false, "nearest_neighbours_Å": {"Pa–N": 2.33, "Sr–N": 2.58}, "neighbours": {"Sr1": "6 N (2 at 2.58, 2 at 2.83 and 2 at 2.84 Å) [SrN₆ octahedron, uneven bonds, angles 79 to 102°]", "Sr2": "6 N (2 at 2.61, 2 at 2.66 and 2 at 2.84 Å) [SrN₆ octahedron, angles 79 to 100°]", "Pa": "6 N (2 at 2.33, 2 at 2.36 and 2 at 2.37 Å), 9 Sr (3 at 3.65 and 6 at 3.67 Å) and 3 Pa at 3.65 Å [PaN₆ octahedron, angles 78 to 96°]", "N1": "2 Pa at 2.36 Å (102° apart) and 4 Sr (2 at 2.61 and 2 at 2.83 Å)", "N2": "2 Pa at 2.33 and 2.37 Å and 4 Sr (1 at 2.58, 1 at 2.66 and 2 at 2.84 Å)"}, "shortest_distances_of_other_pairs_Å": {"Sr–Sr": 3.59}, "lowest_mixture_of_other_formulas": [{"formula": "Sr5Pa3N8", "space_group": "R-3m", "share_of_atoms": 0.8, "formation_energy_eV_per_atom": -1.474, "structure_is_from": "Alexandria"}, {"formula": "Sr4PaN4", "space_group": "C2/m", "share_of_atoms": 0.15, "formation_energy_eV_per_atom": -1.165, "structure_is_from": "Alexandria"}, {"formula": "SrN2", "space_group": "I4/mmm", "share_of_atoms": 0.05, "formation_energy_eV_per_atom": -0.654, "structure_is_from": "the Materials Project"}], "energy_above_that_mixture_meV_per_atom": -111}, "structure": {"origin_choice": 2, "cell": {"a": 7.342, "b": 10.366, "c": 21.828}, "sites": [["Sr", "16g", 0.125, 0.125, 0.0428], ["Sr", "16g", 0.125, 0.125, 0.3742], ["Pa", "16g", 0.125, 0.125, 0.5414], ["N", "16e", 0.4223, 0.125, 0.125], ["N", "32h", 0.1043, 0.352, 0.7181]], "relaxed_in": "r²SCAN", "before_relaxation": {"source": "a calculated one from the Alexandria database", "space_group": "Fddd", "origin_choice": 2, "cell": {"a": 7.374, "b": 10.416, "c": 21.936}, "sites": [["Sr", "16g", 0.125, 0.125, 0.0424], ["Sr", "16g", 0.125, 0.125, 0.3747], ["Pa", "16g", 0.125, 0.125, 0.5414], ["N", "16e", 0.4233, 0.125, 0.125], ["N", "32h", 0.1036, 0.3515, 0.7183]]}}, "notes_on_the_results": {"notes": ["Through its 6 N, Sr1 shares edges with 8 Sr and 4 Pa, and corners with 2 Sr (Sr–N–Sr 165°) and 4 Pa. Through its 6 N, Sr2 shares edges with 7 Sr and 5 Pa, and corners with 4 Sr (Sr–N–Sr 165°) and 2 Pa. Through its 6 N, Pa shares edges with 9 Sr and 3 Pa, and corners with 6 Sr.", "The relaxed crystal is itself among the listed phases, one from Alexandria.", "No moments survive from a start with parallel spins.", "The band gap is indirect, from a point near k = (0, 0.93, 0) to Γ. The least direct gap lies at Γ. Here k is in the reciprocal axes of the conventional cell."]}, "run_times": {"relaxation_and_ground_state": ["The learned potential PET-MAD, first guess at the structure, which DFT may not use (24 atoms): 11 s on 4 vCPUs (AMD EPYC).", "r²SCAN single point, 2 runs (24 atoms): 22 s (3×3×3 k-mesh) and 41 s (32 k-points, spin-polarised) on 4 vCPUs (Intel Xeon).", "r²SCAN single point (24 atoms, 96 k-points): 16 s on 16 vCPUs (Intel Xeon).", "r²SCAN relaxation (24 atoms, 32 k-points, 6 steps): 9 s on 16 vCPUs (AMD EPYC).", "r²SCAN single point with band energies, 3 runs (24 atoms, 32 k-points): from 10 s (bands at 25 k-points) to 15 s (bands at 40 k-points) on 16 vCPUs (Intel Xeon), summing to 39 s.", "r²SCAN single point with band energies, 3 runs (24 atoms, 32 k-points, bands at 15 k-points): 36 to 42 s each on 4 vCPUs (Intel Xeon), summing to 1.9 min.", "r²SCAN+SOC single point with band energies, 2 runs (24 atoms, 3×3×3 k-mesh): 17 s (with a search for the band edges over many further k-points) and 20 s (bands at 10 k-points) on 16 vCPUs.", "Together these used 40 vCPU-minutes."]}}